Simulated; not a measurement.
{"formula": "CaO", "space_group": "P6_3/mmc", "property": "electric field gradients and quadrupole couplings", "method": {"name": "r²SCAN", "program": "dft", "known_error": "In our tests on 74 crystals, 83 quadrupole couplings of various elements lay typically 10% from the measured ones, and within 25% four times in five, though small ones can be far off."}, "notes": ["The gradients are for atoms at rest. Vzz is the tensor's principal value of largest size. A coupling is the size of eQVzz/h, for the isotope's tabulated quadrupole moment Q (Stone, IAEA, INDC(NDS)-0833, 2021). A site's number counts its element's sites in the structure's order.", "The remaining notes are on the crystal's structure and ground state.", "The gap in r²SCAN is typically 20 to 30% too narrow, by our tests."], "structure": {"cell": {"a": 3.358, "c": 45.159}, "sites": [["Ca", "2a", 0, 0, 0], ["Ca", "2c", "1/3", "2/3", 0.25], ["Ca", "4e", 0, 0, 0.1256], ["Ca", "4f", "1/3", "2/3", 0.0628], ["Ca", "4f", "1/3", "2/3", 0.6872], ["O", "4e", 0, 0, 0.218], ["O", "4f", "1/3", "2/3", 0.1564], ["O", "4f", "1/3", "2/3", 0.5308], ["O", "4f", "1/3", "2/3", 0.5948]], "relaxed_in": "r²SCAN", "starting_structure": "a guess, made by putting other elements into another crystal's structure, and relaxing or resizing it with learned potentials"}, "values": {"sites": {"Ca1": {"Vzz_1e21_V_per_m2": -0.25, "asymmetry": 0.01, "isotope": "43Ca", "quadrupole_coupling_size_MHz": 0.249, "highest_NQR_line_MHz": 0.053}, "Ca2": {"Vzz_1e21_V_per_m2": -2.25, "asymmetry": 0.0, "isotope": "43Ca", "quadrupole_coupling_size_MHz": 2.22, "highest_NQR_line_MHz": 0.475}, "Ca3": {"Vzz_1e21_V_per_m2": -0.29, "asymmetry": 0.01, "isotope": "43Ca", "quadrupole_coupling_size_MHz": 0.288, "highest_NQR_line_MHz": 0.062}, "Ca4": {"Vzz_1e21_V_per_m2": -2.25, "asymmetry": 0.0, "isotope": "43Ca", "quadrupole_coupling_size_MHz": 2.22, "highest_NQR_line_MHz": 0.475}, "Ca5": {"Vzz_1e21_V_per_m2": -0.29, "asymmetry": 0.01, "isotope": "43Ca", "quadrupole_coupling_size_MHz": 0.287, "highest_NQR_line_MHz": 0.062}, "O1": {"Vzz_1e21_V_per_m2": -0.91, "asymmetry": 0.0, "Vzz_axis": "along c", "isotope": "17O", "quadrupole_coupling_size_MHz": 0.563, "highest_NQR_line_MHz": 0.169}, "O2": {"Vzz_1e21_V_per_m2": 0.141, "asymmetry": 0.0, "Vzz_axis": "along c", "isotope": "17O", "quadrupole_coupling_size_MHz": 0.087, "highest_NQR_line_MHz": 0.026}, "O3": {"Vzz_1e21_V_per_m2": -0.91, "asymmetry": 0.0, "Vzz_axis": "along c", "isotope": "17O", "quadrupole_coupling_size_MHz": 0.566, "highest_NQR_line_MHz": 0.17}, "O4": {"Vzz_1e21_V_per_m2": -0.91, "asymmetry": 0.0, "Vzz_axis": "along c", "isotope": "17O", "quadrupole_coupling_size_MHz": 0.563, "highest_NQR_line_MHz": 0.169}}}, "ground_state": {"method": "r²SCAN", "program": "dft", "energy_above_hull_meV_per_atom": 54, "magnetic_order": "none"}, "notes_on_the_results": {"notes": ["By Löwdin's projections, O1's p orbital along the axis of Vzz holds 1.69 electrons, and the two across it 1.69 each on average; O3's p orbital along the axis of Vzz holds 1.70 electrons, and the two across it 1.69 each on average; O4's p orbital along the axis of Vzz holds 1.69 electrons, and the two across it 1.69 each on average. These counts move charge from anions to cations, so they compare only between sites with like neighbours, and to about 0.03 electron. In our tests an imbalance of under 0.2 electron followed the gradient poorly.", "The remaining notes are on the crystal's structure and ground state.", "The crystal's relaxation began in space group Cmcm with 32 atoms in the primitive cell, and ended within 0.03 Å of the higher symmetry of space group P6_3/mmc.", "The crystal lies 54 meV per atom above another structure of this formula, a measured one (COD 9006712) in space group Fm-3m."]}, "run_times": {"this_property": ["r²SCAN single point with electric field gradients (32 atoms, 121 k-points): 13 s on 16 vCPUs (AMD EPYC).", "r²SCAN single point (32 atoms, 121 k-points): 27 s on 16 vCPUs (AMD EPYC).", "Together these used 11 vCPU-minutes."]}}